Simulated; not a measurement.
{"formula": "Cr3SnS8", "space_group": "R-3m", "property": "Bader charges", "method": {"name": "r²SCAN, with Bader's analysis of the density", "program": "our DFT code", "known_error": "In our tests on over 100 crystals, our DFT code's and VASP's mean charges of an element differed by 0.01 e in the median, and by about 0.3 e at most, in perchlorates, where our DFT code's match a calculation with all the electrons."}, "notes": ["A Bader charge is not an oxidation state: in a salt it's usually smaller, and in an alloy it also counts how the atoms share the space.", "Our own script averages the atoms' charges, and gives any maximum of the density on a bond between two like atoms of a non-metal or metalloid to those atoms.", "Electrons between the atoms, as in an electride, count as an atom's unless the density has a maximum there.", "The values leave out spin–orbit coupling.", "The remaining notes are on the crystal's structure and ground state.", "Without a U, r²SCAN can turn an insulating sulfide or selenide with moments into a metal, as r²SCAN did GaV₄S₈ in our tests, though most such metals had no gap in HSE06 either.", "r²SCAN can give a metal moments that are too large, or that the real one lacks, and can choose the wrong order."], "caution": "The crystal's structure or ground state is in some doubt; see the notes after the results.", "values": {"mean_charges_e": {"Cr": 1.4, "Sn": 1.65, "S": -0.73}, "mean_basin_volumes_Å3": {"Cr": 9.2, "Sn": 14.8, "S": 24.6}}, "structure": {"cell": {"a": 6.753, "c": 18.147}, "sites": [["Cr", "9d", 0.5, 0, 0.5], ["Sn", "3a", 0, 0, 0], ["S", "6c", 0, 0, 0.2407], ["S", "18h", 0.1675, 0.8325, 0.5754]], "relaxed_in": "r²SCAN", "starting_structure": "a calculated one from the Materials Project"}, "ground_state": {"method": "r²SCAN", "program": "our DFT code", "energy_above_hull_meV_per_atom": 138, "magnetic_order": "ferromagnetic", "kind_of_order_is_decided_in_this_method": false}, "notes_on_the_results": {"notes": ["The remaining notes are on the crystal's structure and ground state.", "The magnetic order is undecided, since the lowest states are too close to rank with confidence."]}, "run_times": {"this_property": ["Our DFT code, r²SCAN single point with Bader charges (12 atoms, 8×8×8 k-mesh, spin-polarised): 27 s on 16 vCPUs (AMD EPYC)."]}}